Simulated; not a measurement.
{"formula": "K2HgPt(CN)6·2H2O", "space_group": "P2_1/c", "property": "orbital make-up of the electronic states", "method": {"name": "r²SCAN+rVV10, with Löwdin's projections of the states", "program": "our DFT code", "known_error": "In our tests on 61 crystals, our DFT code and VASP agreed within 0.05 eV on a centre and 1 point on a share nine times in ten, but another choice of orbitals often changes a share by 10 to 60% of itself, and typically moves a centre by 0.1 eV, or by 0.3 for an early metal's d and 0.7 for a metal's p."}, "notes": ["Our DFT code projects the states on free atoms' orbitals, made orthogonal by Löwdin's method, and our own script averages over energy, so counts and shares are approximate.", "A shell's centre is the mean energy of the middle 80% of its filled states, over all its element's atoms, and its marks are the means around their 10% and 90% points. Its count includes its share of the bonds, so a formally empty shell has one too.", "What a shell has below the lowest energy that is counted, as in the 2s bands of N, O and F, is left out, so its count can be short.", "Energies are from the valence-band top, and states are counted down to −12 eV, or −17 for K 3p and Hg 5d. A shell may have gaps between its marks, so its centre is a mean and needn't be a level. Weight in a distant band can pull a mark far out, and the centre too.", "The shares of the highest filled and the lowest empty state are means over any states that are degenerate with them. Those within 0.3 eV can differ, since a flatter band nearby can outweigh that state.", "The rest of the states lies in shells that aren't named, such as most elements' outer s, or in no orbital, as between the atoms. Most metals' empty p shells aren't projected on, so their neighbours' counts and shares take in part of that weight.", "These states are calculated without spin–orbit coupling, which would split Hg 5d and Pt 5d.", "The remaining notes are on the crystal's structure and ground state.", "In our tests on compounds of Rh, Ir, Pd, Pt or Au with oxygen or a halogen, the gap in r²SCAN+rVV10 was typically 30 to 50% narrower than HSE06's, which may itself be too wide.", "With spin–orbit coupling a gap in r²SCAN+rVV10 is usually too narrow, so it needn't be nearer the real one than the gap without."], "structure": {"cell": {"a": 9.928, "b": 6.704, "c": 11.064, "beta": 112.95}, "sites": [["K", "4e", 0.4387, 0.2373, 0.3645], ["Hg", "2a", 0, 0, 0], ["Pt", "2c", 0, 0, 0.5], ["C", "4e", 0.0608, 0.0487, 0.3521], ["C", "4e", 0.2076, 0.5321, 0.118], ["C", "4e", 0.213, 0.029, 0.0252], ["O", "4e", 0.3809, 0.6522, 0.8858], ["N", "4e", 0.1025, 0.0788, 0.269], ["N", "4e", 0.3296, 0.5543, 0.1869], ["N", "4e", 0.3349, 0.0508, 0.0434], ["H", "4e", 0.2776, 0.6218, 0.8553], ["H", "4e", 0.3843, 0.7614, 0.8292]], "relaxed_in": "r²SCAN+rVV10", "starting_structure": "a measured one from the Crystallography Open Database"}, "values": {"filled_shells": {"K 3p": {"electrons_per_atom": 6.0, "centre_eV": -10.66, "lower_mark_eV": -10.7, "upper_mark_eV": -10.6}, "Hg 5d": {"electrons_per_atom": 9.8, "centre_eV": -5.7, "lower_mark_eV": -7.6, "upper_mark_eV": -4.1}, "Pt 5d": {"electrons_per_atom": 8.6, "centre_eV": -2.23, "lower_mark_eV": -6.8, "upper_mark_eV": -0.5}, "C 2p": {"electrons_per_atom": 2.6, "centre_eV": -2.99, "lower_mark_eV": -6.9, "upper_mark_eV": -1.4}, "O 2p": {"electrons_per_atom": 5.0, "centre_eV": -2.98, "lower_mark_eV": -6.6, "upper_mark_eV": -0.8}, "N 2p": {"electrons_per_atom": 3.6, "centre_eV": -2.26, "lower_mark_eV": -4.2, "upper_mark_eV": -0.9}, "H 1s": {"electrons_per_atom": 0.4, "centre_eV": -6.21, "lower_mark_eV": -6.7, "upper_mark_eV": -3.5}}, "shares_within_0.3_eV_of_the_valence_band_top_percent": {"Pt 5d": 57, "C 2p": 8, "N 2p": 7, "Hg 5d": 7, "the rest": 21}, "shares_within_0.3_eV_of_the_conduction_band_bottom_percent": {"N 2p": 34, "C 2p": 29, "the rest": 36}, "shares_of_the_highest_filled_state_percent": {"Pt 5d": 54, "C 2p": 9, "Hg 5d": 8, "N 2p": 7, "the rest": 22}, "shares_of_the_lowest_empty_state_percent": {"N 2p": 36, "C 2p": 29, "the rest": 35}}, "ground_state": {"method": "r²SCAN+rVV10", "program": "our DFT code", "energy_above_hull_meV_per_atom": 251, "magnetic_order": "none"}, "notes_on_the_results": {"notes": ["The highest energy at which K 3p holds most of the states is −10.60 eV, and the next band begins 1.50 eV above that."]}, "run_times": {"this_property": ["Our DFT code, r²SCAN+rVV10 single point with density of states (44 atoms, 36 k-points, 324-point k-mesh for the density of states): 1.8 min on 16 vCPUs (AMD EPYC)."]}}